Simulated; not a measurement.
{"formula": "Ba3MgRu2O9", "space_group": "P-3m1", "property": "refractive index and optical absorption", "method": {"name": "r²SCAN by independent particles, moved to HSE06's gap, without excitons, local fields, phonons or spin–orbit coupling", "program": "dft", "known_error": "We have no test on magnets, and in our tests on 54 other crystals with direct gaps over 1.2 eV, it missed the refractive index measured below the gap by 3% on average."}, "notes": ["The onsets share the error of HSE06's gap. In our one test on a magnet of a 4d or 5d metal HSE06's gap was about 2 eV wider than the measured one, and in 44 magnetic insulators of 3d metals it missed by 0.7 eV on average.", "The remaining notes are on the crystal's structure and ground state.", "r²SCAN can choose the wrong magnetic order, or give one to a crystal that really has none."], "caution": "Some of these results are doubtful; see the notes after them.", "structure": {"cell": {"a": 5.695, "c": 6.976}, "sites": [["Ba", "1a", 0, 0, 0], ["Ba", "2d", "1/3", "2/3", 0.334], ["Mg", "1b", 0, 0, 0.5], ["Ru", "2d", "1/3", "2/3", 0.8295], ["O", "3e", 0.5, 0, 0], ["O", "6i", 0.1735, 0.8265, 0.6754]], "relaxed_in": "r²SCAN", "starting_structure": "a calculated one from the Alexandria database"}, "values": {"refractive_index_at_long_wavelengths": 2.47, "electronic_permittivity": 6.12, "refractive_index_at_589_nm": 2.74, "refractive_index_at_589_nm_by_polarisation": {"across c": 2.72, "along c": 2.78}, "birefringence_at_long_wavelengths": 0.024, "birefringence_at_589_nm": 0.061, "abbe_number": null, "onset_of_direct_absorption_at_1_per_μm_eV": 2.81, "onset_above_band_gap_eV": 0.3, "onset_of_direct_absorption_at_10_per_μm_eV": 2.92, "direct_absorption_at_589_nm_per_μm": 0, "efficiency_of_an_ideal_solar_cell_0.5_μm_thick_by_direct_absorption_percent": 7.3}, "ground_state": {"method": "r²SCAN", "program": "dft", "energy_above_hull_meV_per_atom": 12, "magnetic_order": "antiferromagnetic"}, "notes_on_the_results": {"notes": ["Every transition is moved up by 1.29 eV, which makes the least direct gap 2.57 eV, as in HSE06. The band gap in HSE06 is 2.51 eV, and without phonons nothing is absorbed between the two.", "The transition across r²SCAN's least direct gap, at M, is forbidden or nearly so: its Kane energy 2|p|²/m is under 0.01 eV. No transition at that point up to 3.0 eV higher has a mean Kane energy of 1 eV.", "Some polarisation reaches 1 per μm at 2.71 eV, and at 2.83 eV all of them do, a spread of 0.12 eV. By axis, it is first reached at 2.83 eV across c and 2.71 eV along c.", "Up to 10 eV, the mean ε₂, smoothed by 0.1 eV, has peaks of 12 at 3.0 eV, 7.1 at 4.4 eV, 4.7 at 5.7 eV and 6.0 at 7.5 eV.", "The mean index rises by 0.3684 from 656 to 486 nm, for an Abbe number of 4.7, which doesn't count, since the crystal absorbs at or near those wavelengths.", "Sunlight (AM1.5G) offers 6.1 mA/cm² above the band gap of 2.51 eV, of which a film 500 nm thick on a mirror, with no reflection at its front, absorbs 3.6 by direct transitions. With only the radiative loss of a perfect absorber with that gap, a film's efficiency would be 7.3%. That is as uncertain as the absorption near the edge.", "The shift exceeds the gap that it corrects, so the strength of the absorption near the edge is uncertain. Where that absorption is strong, the index is uncertain too, even at long wavelengths. In a magnet one shift for all transitions is crude, and those within an ion's own shell, which colour many such crystals, are missing.", "The remaining notes are on the crystal's structure and ground state.", "The crystal lies 12 meV per atom above another structure of this formula, one from the Materials Project in space group P6_3/mmc.", "Without a U, the gap in r²SCAN of a compound with moments on an open d shell can be several times too narrow.", "The ground state leaves out spin–orbit coupling, which is strong on Ru, and can change or remove the moments, and with them the order and any gap."]}, "run_times": {"this_property": ["HSE06 single point with band energies (15 atoms, 36 k-points, bands at 3 k-points, spin-polarised): 58 s on 16 vCPUs (AMD EPYC).", "r²SCAN single point with independent-particle optics (15 atoms, 243 k-points, 132 bands, k·p interpolation between the k-points, spin-polarised): 52 s on 16 vCPUs (AMD EPYC).", "r²SCAN single point with independent-particle optics (15 atoms, 243 k-points, 1 k-point for the optics, 45 empty bands, spin-polarised): 31 s on 16 vCPUs (AMD EPYC).", "Together these used 38 vCPU-minutes."]}}